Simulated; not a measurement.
{"formula": "LiCeP4O12", "space_group": "C2/c", "property": "magnetic ground state among collinear orders", "method": {"name": "r²SCAN+U (U = 1 eV on Ce)", "program": "dft", "known_error": "On oxides and halides of Ce and uranium we have tested it on only two measured magnets, which are too few to give its error."}, "notes": ["The moments are spins alone, and a site's is that within a sphere whose radius is about 0.4 of its atom's shortest bond.", "In our tests on UO₂, CeO₂ and CeF₃, the gap in r²SCAN+U was about 1 to 3 eV too narrow (against the measured gaps in Chen and Kaltsoyannis, J. Phys. Chem. C 126, 11426, 2022; Lukens et al., Chemical Science, 2023; and Itoh et al., Journal of Luminescence, 2009)."], "caution": "Some of these results are doubtful; see the notes after them.", "structure": {"cell": {"a": 16.536, "b": 7.1, "c": 9.868, "beta": 126.42}, "sites": [["Li", "4e", 0, 0.1999, 0.25], ["Ce", "4e", 0, 0.6977, 0.25], ["P", "8f", 0.1386, 0.0614, 0.1647], ["P", "8f", 0.1495, 0.3363, 0.5965], ["O", "8f", 0.0653, 0.009, 0.201], ["O", "8f", 0.0752, 0.3953, 0.4175], ["O", "8f", 0.1148, 0.2237, 0.0514], ["O", "8f", 0.1307, 0.3821, 0.7227], ["O", "8f", 0.1615, 0.1129, 0.5906], ["O", "8f", 0.2433, 0.092, 0.3453]], "relaxed_in": "r²SCAN+U (U = 1 eV on Ce)", "starting_structure": "a measured one from the Crystallography Open Database"}, "values": {"magnetic_order": "ferromagnetic", "kind_of_order_is_decided_in_this_method": false, "net_moment_μB_per_formula_unit": 1.0, "magnetisation_T": 0.05, "site_moments_μB": {"Ce": 0.95}}, "ground_state": {"method": "r²SCAN+U", "program": "dft", "energy_above_hull_meV_per_atom": 0}, "notes_on_the_results": {"notes": ["The lowest orders that were compared lie within 1 meV per magnetic atom of each other, so in this method the crystal would order only below about 10 K, if at all, unless other pairs of spins couple more strongly.", "The magnetic order is undecided, since the lowest states are too close to rank with confidence. One of them has opposed spins and no net moment, and the values are for another.", "This is the lowest state found from ten collinear starts. With the full k-points, and relaxed only where that promised a gain, the best other state, in which the share of Ce–Ce pairs that are opposed is all at 5.68 Å, all at 6.54 Å and all at 6.69 Å, lies within 0.1 meV per Ce of it.", "The electrons with a U may settle in several states, and this is the lowest that a search found in this cell. The moment on Ce is the spin alone, without the orbital moment, which opposes the spin and is usually larger. A run that starts from free atoms' orbitals, with high parallel spins, ends instead in another insulating state. That lies 10 meV per atom above the lowest state that a search of the orbitals finds, with both on a starting guess that a learned potential had relaxed and DFT hadn't."]}}